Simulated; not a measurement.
{"material": "amorphous HfO₂ on 4H-SiC", "family": "amorphous insulators on GaN and silicon carbide", "design": {"channel": "4H-SiC", "host": "Hf", "guest": null, "share": 0.3, "nitrogen": 0}, "what": "one periodic stack of amorphous HfO₂ and 4H-SiC(0001), with two interfaces", "formula": "Hf31C120H24O74Si120", "method": "Quenched from the melt with the learned potential PET-MAD, and partly relaxed in r²SCAN with the channel's inner planes held. The barriers use this stack's line-up, HSE06 edges for the channel, and dielectric-dependent PBE0 edges for the vibrating glass. The channel is two mirrored halves, whose backs are capped with hydrogen and face each other across a gap.", "check_against_measurements": {"summary": "Barriers for holes were compared with 18 photoemission values from three groups, mostly of simple oxides on GaN. A change of insulator within one group's values was 0.63 eV off, against 1.03 eV for predicting no change, but among the metal oxides alone it was hardly better than predicting no change. Barriers for electrons failed the same check (1.6 eV off, no better than no change), and oxynitrides, the interface's own dipole and the other properties are unchecked.", "properties": {"barrier for holes": {"bar": "missed, with an error in a change of 0.63 eV, where 0.5 was allowed and predicting no change gives 1.03", "least_change_taken_as_resolved": "0.65 eV"}}, "failed": {"barrier for electrons": "an error in a change of 1.63 eV, against a bar of 0.50 and 1.60 for predicting no change"}}, "caveats": ["The hybrid's gaps of these glasses can miss those of real films by about 2 eV either way. Silica's is 9.9 eV against a measured 8.9 (Afanas'ev and Stesmans, 2000), and MgO's barriers on GaN are 2.3 eV for holes and 0.1 for electrons, against a measured 1.2 and 2.8 (Supardan and colleagues, 2019)."], "caution": "Some of these results are doubtful; see the notes after them.", "against_photoemission": "In this design's mean, the insulator's conduction edge over the channel's valence edge is 0.43 eV above one group's measured value, and the barrier for holes is 0.51 eV above one group's measured value.", "quench_ps": 13.8, "barriers_ev": {"electrons": 1.067, "holes": 2.031}, "r2scan_gap_at_one_k_point_ev": 3.04, "largest_force_left_ev_angstrom": 0.12, "structure_from_learned_potential": {"lattice_angstrom": [[9.228, 5.328, 0.0], [-9.228, 5.328, 0.0], [0.0, 0.0, 43.758]], "sites_fractional": [["Si", 0.0005, 0.5038, 0.6273], ["Si", 0.1642, 0.8326, 0.6248], ["Si", 0.9997, 0.0046, 0.628], ["Si", 0.1705, 0.3365, 0.6255], ["Si", 0.3317, 0.6675, 0.626], ["Si", 0.33, 0.1659, 0.6263], ["Si", 0.4984, 0.5046, 0.6259], ["Si", 0.6675, 0.8363, 0.6251], ["Si", 0.5036, 0.0021, 0.6254], ["Si", 0.6616, 0.3352, 0.6274], ["Si", 0.8329, 0.6699, 0.6263], ["Si", 0.8328, 0.1692, 0.6269], ["C", 0.1659, 0.6678, 0.6114], ["C", 0.334, 0.0008, 0.6123], ["C", 0.1651, 0.1667, 0.6121], ["C", 0.3334, 0.5031, 0.611], ["C", 0.4996, 0.8342, 0.6118], ["C", 0.4957, 0.3344, 0.6124], ["C", 0.6669, 0.6685, 0.6116], ["C", 0.8351, 0.0037, 0.612], ["C", 0.6672, 0.1709, 0.6122], ["C", 0.8315, 0.5012, 0.613], ["C", 0.9993, 0.8373, 0.6123], ["C", 0.0011, 0.3362, 0.6132], ["Si", 0.1664, 0.6665, 0.5686], ["Si", 0.3336, 0.0002, 0.5688], ["Si", 0.166, 0.1663, 0.5688], ["Si", 0.3334, 0.5005, 0.5684], ["Si", 0.4997, 0.8333, 0.5686], ["Si", 0.4991, 0.3334, 0.569], ["Si", 0.6667, 0.6667, 0.5686], ["Si", 0.8342, 0.0009, 0.5689], ["Si", 0.6669, 0.1677, 0.5689], ["Si", 0.8329, 0.5, 0.5693], ["Si", 0.9995, 0.8342, 0.5689], ["Si", 0.0001, 0.3339, 0.5693], ["C", 0.1667, 0.5, 0.5545], ["C", 0.3333, 0.8333, 0.5545], ["C", 0.1667, 1.0, 0.5545], ["C", 0.3333, 0.3333, 0.5545], ["C", 0.5, 0.6667, 0.5545], ["C", 0.5, 0.1667, 0.5545], ["C", 0.6667, 0.5, 0.5545], ["C", 0.8333, 0.8333, 0.5545], ["C", 0.6667, 1.0, 0.5545], ["C", 0.8333, 0.3333, 0.5545], ["C", 0.0, 0.6667, 0.5545], ["C", 0.0, 0.1667, 0.5545], ["Si", 0.1667, 0.5, 0.5112], ["Si", 0.3333, 0.8333, 0.5112], ["Si", 0.1667, 1.0, 0.5112], ["Si", 0.3333, 0.3333, 0.5112], ["Si", 0.5, 0.6667, 0.5112], ["Si", 0.5, 0.1667, 0.5112], ["Si", 0.6667, 0.5, 0.5112], ["Si", 0.8333, 0.8333, 0.5112], ["Si", 0.6667, 1.0, 0.5112], ["Si", 0.8333, 0.3333, 0.5112], ["Si", 0.0, 0.6667, 0.5112], ["Si", 0.0, 0.1667, 0.5112], ["C", 0.1667, 0.6667, 0.4968], ["C", 0.3333, 0.0, 0.4968], ["C", 0.1667, 0.1667, 0.4968], ["C", 0.3333, 0.5, 0.4968], ["C", 0.5, 0.8333, 0.4968], ["C", 0.5, 0.3333, 0.4968], ["C", 0.6667, 0.6667, 0.4968], ["C", 0.8333, 0.0, 0.4968], ["C", 0.6667, 0.1667, 0.4968], ["C", 0.8333, 0.5, 0.4968], ["C", 0.0, 0.8333, 0.4968], ["C", 0.0, 0.3333, 0.4968], ["Si", 0.1667, 0.6667, 0.4536], ["Si", 0.3333, 0.0, 0.4536], ["Si", 0.1667, 0.1667, 0.4536], ["Si", 0.3333, 0.5, 0.4536], ["Si", 0.5, 0.8333, 0.4536], ["Si", 0.5, 0.3333, 0.4536], ["Si", 0.6667, 0.6667, 0.4536], ["Si", 0.8333, 0.0, 0.4536], ["Si", 0.6667, 0.1667, 0.4536], ["Si", 0.8333, 0.5, 0.4536], ["Si", 0.0, 0.8333, 0.4536], ["Si", 0.0, 0.3333, 0.4536], ["C", 1.0, 0.5, 0.4394], ["C", 0.1667, 0.8333, 0.4394], ["C", 0.0, 0.0, 0.4394], ["C", 0.1667, 0.3333, 0.4394], ["C", 0.3333, 0.6667, 0.4394], ["C", 0.3333, 0.1667, 0.4394], ["C", 0.5, 0.5, 0.4394], ["C", 0.6667, 0.8333, 0.4394], ["C", 0.5, 1.0, 0.4394], ["C", 0.6667, 0.3333, 0.4394], ["C", 0.8333, 0.6667, 0.4394], ["C", 0.8333, 0.1667, 0.4394], ["Si", 1.0, 0.5, 0.3961], ["Si", 0.1667, 0.8333, 0.3961], ["Si", 0.0, 0.0, 0.3961], ["Si", 0.1667, 0.3333, 0.3961], ["Si", 0.3333, 0.6667, 0.3961], ["Si", 0.3333, 0.1667, 0.3961], ["Si", 0.5, 0.5, 0.3961], ["Si", 0.6667, 0.8333, 0.3961], ["Si", 0.5, 1.0, 0.3961], ["Si", 0.6667, 0.3333, 0.3961], ["Si", 0.8333, 0.6667, 0.3961], ["Si", 0.8333, 0.1667, 0.3961], ["C", 0.1667, 0.6667, 0.3817], ["C", 0.3333, 0.0, 0.3817], ["C", 0.1667, 0.1667, 0.3817], ["C", 0.3333, 0.5, 0.3817], ["C", 0.5, 0.8333, 0.3817], ["C", 0.5, 0.3333, 0.3817], ["C", 0.6667, 0.6667, 0.3817], ["C", 0.8333, 0.0, 0.3817], ["C", 0.6667, 0.1667, 0.3817], ["C", 0.8333, 0.5, 0.3817], ["C", 0.0, 0.8333, 0.3817], ["C", 0.0, 0.3333, 0.3817], ["H", 0.1667, 0.6667, 0.3572], ["H", 0.3333, 0.0, 0.3572], ["H", 0.1667, 0.1667, 0.3572], ["H", 0.3333, 0.5, 0.3572], ["H", 0.5, 0.8333, 0.3572], ["H", 0.5, 0.3333, 0.3572], ["H", 0.6667, 0.6667, 0.3572], ["H", 0.8333, 0.0, 0.3572], ["H", 0.6667, 0.1667, 0.3572], ["H", 0.8333, 0.5, 0.3572], ["H", 0.0, 0.8333, 0.3572], ["H", 0.0, 0.3333, 0.3572], ["Si", 0.0035, 0.5027, 0.0005], ["Si", 0.1675, 0.8353, 0.9988], ["Si", 0.9989, 0.0028, 0.0004], ["Si", 0.1699, 0.3411, 0.0001], ["Si", 0.338, 0.6724, 0.9998], ["Si", 0.332, 0.1699, 0.0007], ["Si", 0.5038, 0.5011, 0.9982], ["Si", 0.668, 0.8375, 0.9991], ["Si", 0.5026, 0.005, 0.0009], ["Si", 0.6714, 0.3359, 0.0023], ["Si", 0.8332, 0.6643, 0.9982], ["Si", 0.8352, 0.1697, 0.0009], ["C", 0.1705, 0.6707, 0.0141], ["C", 0.3332, 0.0025, 0.0138], ["C", 0.1669, 0.1715, 0.0145], ["C", 0.3383, 0.5049, 0.0134], ["C", 0.5018, 0.8374, 0.0144], ["C", 0.5013, 0.335, 0.0143], ["C", 0.6687, 0.6687, 0.0127], ["C", 0.8333, 0.0017, 0.0146], ["C", 0.6682, 0.1683, 0.0155], ["C", 0.8371, 0.5036, 0.0152], ["C", 0.9994, 0.8336, 0.013], ["C", 0.0029, 0.3364, 0.0147], ["Si", 0.1675, 0.6676, 0.0573], ["Si", 0.333, 0.0001, 0.0574], ["Si", 0.1665, 0.1677, 0.0576], ["Si", 0.3345, 0.501, 0.0572], ["Si", 0.5002, 0.8339, 0.0575], ["Si", 0.5, 0.3338, 0.0575], ["Si", 0.6672, 0.6669, 0.0567], ["Si", 0.833, 1.0, 0.0575], ["Si", 0.6668, 0.1666, 0.0581], ["Si", 0.8343, 0.5012, 0.0578], ["Si", 0.9995, 0.8328, 0.0569], ["Si", 0.0006, 0.3338, 0.0577], ["C", 0.1667, 0.5, 0.0718], ["C", 0.3333, 0.8333, 0.0718], ["C", 0.1667, 1.0, 0.0718], ["C", 0.3333, 0.3333, 0.0718], ["C", 0.5, 0.6667, 0.0718], ["C", 0.5, 0.1667, 0.0718], ["C", 0.6667, 0.5, 0.0718], ["C", 0.8333, 0.8333, 0.0718], ["C", 0.6667, 1.0, 0.0718], ["C", 0.8333, 0.3333, 0.0718], ["C", 0.0, 0.6667, 0.0718], ["C", 0.0, 0.1667, 0.0718], ["Si", 0.1667, 0.5, 0.1151], ["Si", 0.3333, 0.8333, 0.1151], ["Si", 0.1667, 1.0, 0.1151], ["Si", 0.3333, 0.3333, 0.1151], ["Si", 0.5, 0.6667, 0.1151], ["Si", 0.5, 0.1667, 0.1151], ["Si", 0.6667, 0.5, 0.1151], ["Si", 0.8333, 0.8333, 0.1151], ["Si", 0.6667, 1.0, 0.1151], ["Si", 0.8333, 0.3333, 0.1151], ["Si", 0.0, 0.6667, 0.1151], ["Si", 0.0, 0.1667, 0.1151], ["C", 0.1667, 0.6667, 0.1295], ["C", 0.3333, 0.0, 0.1295], ["C", 0.1667, 0.1667, 0.1295], ["C", 0.3333, 0.5, 0.1295], ["C", 0.5, 0.8333, 0.1295], ["C", 0.5, 0.3333, 0.1295], ["C", 0.6667, 0.6667, 0.1295], ["C", 0.8333, 0.0, 0.1295], ["C", 0.6667, 0.1667, 0.1295], ["C", 0.8333, 0.5, 0.1295], ["C", 0.0, 0.8333, 0.1295], ["C", 0.0, 0.3333, 0.1295], ["Si", 0.1667, 0.6667, 0.1726], ["Si", 0.3333, 0.0, 0.1726], ["Si", 0.1667, 0.1667, 0.1726], ["Si", 0.3333, 0.5, 0.1726], ["Si", 0.5, 0.8333, 0.1726], ["Si", 0.5, 0.3333, 0.1726], ["Si", 0.6667, 0.6667, 0.1726], ["Si", 0.8333, 0.0, 0.1726], ["Si", 0.6667, 0.1667, 0.1726], ["Si", 0.8333, 0.5, 0.1726], ["Si", 0.0, 0.8333, 0.1726], ["Si", 0.0, 0.3333, 0.1726], ["C", 1.0, 0.5, 0.1869], ["C", 0.1667, 0.8333, 0.1869], ["C", 0.0, 0.0, 0.1869], ["C", 0.1667, 0.3333, 0.1869], ["C", 0.3333, 0.6667, 0.1869], ["C", 0.3333, 0.1667, 0.1869], ["C", 0.5, 0.5, 0.1869], ["C", 0.6667, 0.8333, 0.1869], ["C", 0.5, 1.0, 0.1869], ["C", 0.6667, 0.3333, 0.1869], ["C", 0.8333, 0.6667, 0.1869], ["C", 0.8333, 0.1667, 0.1869], ["Si", 1.0, 0.5, 0.2302], ["Si", 0.1667, 0.8333, 0.2302], ["Si", 0.0, 0.0, 0.2302], ["Si", 0.1667, 0.3333, 0.2302], ["Si", 0.3333, 0.6667, 0.2302], ["Si", 0.3333, 0.1667, 0.2302], ["Si", 0.5, 0.5, 0.2302], ["Si", 0.6667, 0.8333, 0.2302], ["Si", 0.5, 1.0, 0.2302], ["Si", 0.6667, 0.3333, 0.2302], ["Si", 0.8333, 0.6667, 0.2302], ["Si", 0.8333, 0.1667, 0.2302], ["C", 0.1667, 0.6667, 0.2446], ["C", 0.3333, 0.0, 0.2446], ["C", 0.1667, 0.1667, 0.2446], ["C", 0.3333, 0.5, 0.2446], ["C", 0.5, 0.8333, 0.2446], ["C", 0.5, 0.3333, 0.2446], ["C", 0.6667, 0.6667, 0.2446], ["C", 0.8333, 0.0, 0.2446], ["C", 0.6667, 0.1667, 0.2446], ["C", 0.8333, 0.5, 0.2446], ["C", 0.0, 0.8333, 0.2446], ["C", 0.0, 0.3333, 0.2446], ["H", 0.1667, 0.6667, 0.269], ["H", 0.3333, 0.0, 0.269], ["H", 0.1667, 0.1667, 0.269], ["H", 0.3333, 0.5, 0.269], ["H", 0.5, 0.8333, 0.269], ["H", 0.5, 0.3333, 0.269], ["H", 0.6667, 0.6667, 0.269], ["H", 0.8333, 0.0, 0.269], ["H", 0.6667, 0.1667, 0.269], ["H", 0.8333, 0.5, 0.269], ["H", 0.0, 0.8333, 0.269], ["H", 0.0, 0.3333, 0.269], ["O", 0.6719, 0.0439, 0.9095], ["Hf", 0.4537, 0.1258, 0.7564], ["O", 0.1993, 0.0467, 0.9109], ["O", 0.8324, 0.4683, 0.9138], ["O", 0.0379, 0.5621, 0.7364], ["O", 0.0071, 0.8723, 0.8342], ["O", 0.1048, 0.7942, 0.7833], ["Hf", 0.2245, 0.7173, 0.7575], ["O", 0.3818, 0.366, 0.709], ["O", 0.5513, 0.2393, 0.9172], ["O", 0.8383, 0.6837, 0.6641], ["O", 0.2201, 0.8122, 0.7174], ["O", 0.974, 0.8196, 0.7164], ["O", 0.6814, 0.0054, 0.8336], ["Hf", 0.6952, 0.0771, 0.6998], ["O", 0.6235, 0.203, 0.7853], ["O", 0.3782, 0.6657, 0.7306], ["Hf", 0.524, 0.8582, 0.9313], ["Hf", 0.471, 0.8583, 0.8135], ["O", 0.8227, 0.1625, 0.664], ["O", 0.5124, 0.4915, 0.9607], ["O", 0.1274, 0.5835, 0.9071], ["Hf", 0.017, 0.9404, 0.8788], ["O", 0.0001, 0.0118, 0.6669], ["O", 0.3993, 0.9196, 0.7724], ["Hf", 0.7866, 0.2125, 0.8079], ["O", 0.3717, 0.8887, 0.9119], ["O", 0.8109, 0.5192, 0.7103], ["O", 0.2119, 0.1012, 0.8539], ["O", 0.8305, 0.6424, 0.9599], ["O", 0.1623, 0.8296, 0.6628], ["O", 0.9162, 0.2859, 0.9025], ["O", 0.7838, 0.5357, 0.7778], ["O", 0.6313, 0.8552, 0.7856], ["Hf", 0.0113, 0.6613, 0.9339], ["Hf", 0.3274, 0.5193, 0.6943], ["O", 0.6503, 0.6511, 0.7147], ["O", 0.8773, 0.1105, 0.7855], ["O", 0.9685, 0.1073, 0.8425], ["O", 0.6175, 0.5372, 0.8923], ["Hf", 0.8227, 0.1005, 0.8755], ["O", 0.9393, 0.5744, 0.8404], ["O", 0.3698, 0.4041, 0.8414], ["O", 0.2992, 0.6642, 0.7944], ["Hf", 0.2208, 0.9797, 0.8204], ["Hf", 0.6003, 0.4445, 0.6972], ["O", 0.2502, 0.3537, 0.9052], ["Hf", 0.7556, 0.248, 0.9314], ["Hf", 0.0144, 0.6582, 0.6964], ["O", 0.3623, 0.9354, 0.836], ["Hf", 0.2648, 0.5312, 0.926], ["O", 0.4627, 0.6944, 0.8385], ["O", 0.5844, 0.3186, 0.7345], ["O", 0.008, 0.5235, 0.6642], ["O", 0.4973, 0.5152, 0.6634], ["Hf", 0.6057, 0.6786, 0.8664], ["O", 0.348, 0.678, 0.9615], ["O", 0.7206, 0.9225, 0.72], ["Hf", 0.0198, 0.2721, 0.7549], ["O", 0.8118, 0.2715, 0.8515], ["O", 0.8213, 0.2337, 0.7285], ["O", 0.18, 0.3543, 0.9617], ["O", 0.684, 0.3402, 0.9653], ["O", 0.0122, 0.5094, 0.9636], ["O", 0.7281, 0.7052, 0.8277], ["O", 0.64, 0.336, 0.6644], ["O", 0.9875, 0.7678, 0.8995], ["O", 0.3125, 0.1442, 0.6644], ["O", 0.4991, 0.556, 0.7754], ["O", 0.4576, 0.6746, 0.9058], ["Hf", 0.373, 0.0529, 0.9299], ["O", 0.0017, 0.1056, 0.8997], ["O", 0.3164, 0.1663, 0.9629], ["O", 0.5026, 0.0106, 0.9629], ["O", 0.9049, 0.8671, 0.7789], ["O", 0.1931, 0.3379, 0.6627], ["Hf", 0.0793, 0.9452, 0.7519], ["O", 0.3263, 0.6555, 0.6632], ["Hf", 0.6432, 0.4637, 0.9307], ["Hf", 0.5737, 0.7248, 0.7491], ["O", 0.5077, 0.0033, 0.6634], ["O", 0.2682, 0.0894, 0.7809], ["O", 0.1811, 0.3508, 0.7838], ["O", 0.0016, 0.0179, 0.9634], ["O", 0.6567, 0.8442, 0.9623], ["Hf", 0.1412, 0.1689, 0.9362], ["O", 0.9286, 0.373, 0.7814], ["O", 0.1464, 0.3655, 0.7164], ["O", 0.6783, 0.8445, 0.6621], ["O", 0.7798, 0.8758, 0.876], ["Hf", 0.8242, 0.9334, 0.813], ["O", 0.0418, 0.1015, 0.7344], ["O", 0.1198, 0.423, 0.8526], ["O", 0.506, 0.0477, 0.7187], ["Hf", 0.8135, 0.8331, 0.6921], ["Hf", 0.3475, 0.5062, 0.8056], ["Hf", 0.1834, 0.1966, 0.6978], ["O", 0.2696, 0.0787, 0.7218], ["Hf", 0.3341, 0.9826, 0.6888], ["O", 0.833, 0.1797, 0.9641], ["Hf", 0.9743, 0.4621, 0.8716], ["Hf", 0.8053, 0.4114, 0.7485], ["O", 0.1636, 0.8318, 0.961], ["Hf", 0.8898, 0.6739, 0.8093], ["Hf", 0.1856, 0.2811, 0.8615]]}, "structure_after_r2scan": {"lattice_angstrom": [[9.228, 5.328, 0.0], [-9.228, 5.328, 0.0], [0.0, 0.0, 43.758]], "sites_fractional": [["Si", 0.9996, 0.5015, 0.6273], ["Si", 0.1636, 0.8297, 0.6252], ["Si", 0.9987, 0.002, 0.6278], ["Si", 0.1694, 0.3336, 0.6253], ["Si", 0.3313, 0.6651, 0.6259], ["Si", 0.3296, 0.1631, 0.6263], ["Si", 0.4979, 0.502, 0.6257], ["Si", 0.6668, 0.8344, 0.6251], ["Si", 0.5026, 0.9999, 0.6254], ["Si", 0.6614, 0.3329, 0.6271], ["Si", 0.832, 0.6672, 0.6262], ["Si", 0.8317, 0.1666, 0.6269], ["C", 0.1654, 0.6657, 0.6115], ["C", 0.3329, 0.9982, 0.6123], ["C", 0.1647, 0.1645, 0.6121], ["C", 0.3326, 0.5006, 0.611], ["C", 0.499, 0.8323, 0.6118], ["C", 0.4954, 0.3322, 0.6123], ["C", 0.6662, 0.6666, 0.6116], ["C", 0.8343, 0.0018, 0.6119], ["C", 0.6665, 0.1687, 0.6122], ["C", 0.8311, 0.4992, 0.6129], ["C", 0.999, 0.835, 0.6125], ["C", 0.0003, 0.3339, 0.6133], ["Si", 0.1664, 0.6662, 0.5687], ["Si", 0.3334, 0.9996, 0.5688], ["Si", 0.1659, 0.1658, 0.5688], ["Si", 0.3332, 0.5001, 0.5684], ["Si", 0.4996, 0.8329, 0.5687], ["Si", 0.4989, 0.3329, 0.569], ["Si", 0.6666, 0.6664, 0.5686], ["Si", 0.8341, 0.0006, 0.5689], ["Si", 0.6668, 0.1673, 0.569], ["Si", 0.8328, 0.4996, 0.5693], ["Si", 0.9996, 0.8339, 0.569], ["Si", 0.9999, 0.3335, 0.5694], ["C", 0.1667, 0.5, 0.5545], ["C", 0.3333, 0.8333, 0.5545], ["C", 0.1667, 1.0, 0.5545], ["C", 0.3333, 0.3333, 0.5545], ["C", 0.5, 0.6667, 0.5545], ["C", 0.5, 0.1667, 0.5545], ["C", 0.6667, 0.5, 0.5545], ["C", 0.8333, 0.8333, 0.5545], ["C", 0.6667, 1.0, 0.5545], ["C", 0.8333, 0.3333, 0.5545], ["C", 0.0, 0.6667, 0.5545], ["C", 0.0, 0.1667, 0.5545], ["Si", 0.1667, 0.5, 0.5112], ["Si", 0.3333, 0.8333, 0.5112], ["Si", 0.1667, 1.0, 0.5112], ["Si", 0.3333, 0.3333, 0.5112], ["Si", 0.5, 0.6667, 0.5112], ["Si", 0.5, 0.1667, 0.5112], ["Si", 0.6667, 0.5, 0.5112], ["Si", 0.8333, 0.8333, 0.5112], ["Si", 0.6667, 1.0, 0.5112], ["Si", 0.8333, 0.3333, 0.5112], ["Si", 0.0, 0.6667, 0.5112], ["Si", 0.0, 0.1667, 0.5112], ["C", 0.1667, 0.6667, 0.4968], ["C", 0.3333, 0.0, 0.4968], ["C", 0.1667, 0.1667, 0.4968], ["C", 0.3333, 0.5, 0.4968], ["C", 0.5, 0.8333, 0.4968], ["C", 0.5, 0.3333, 0.4968], ["C", 0.6667, 0.6667, 0.4968], ["C", 0.8333, 0.0, 0.4968], ["C", 0.6667, 0.1667, 0.4968], ["C", 0.8333, 0.5, 0.4968], ["C", 0.0, 0.8333, 0.4968], ["C", 0.0, 0.3333, 0.4968], ["Si", 0.1667, 0.6667, 0.4536], ["Si", 0.3333, 0.0, 0.4536], ["Si", 0.1667, 0.1667, 0.4536], ["Si", 0.3333, 0.5, 0.4536], ["Si", 0.5, 0.8333, 0.4536], ["Si", 0.5, 0.3333, 0.4536], ["Si", 0.6667, 0.6667, 0.4536], ["Si", 0.8333, 0.0, 0.4536], ["Si", 0.6667, 0.1667, 0.4536], ["Si", 0.8333, 0.5, 0.4536], ["Si", 0.0, 0.8333, 0.4536], ["Si", 0.0, 0.3333, 0.4536], ["C", 1.0, 0.5, 0.4394], ["C", 0.1667, 0.8333, 0.4394], ["C", 0.0, 0.0, 0.4394], ["C", 0.1667, 0.3333, 0.4394], ["C", 0.3333, 0.6667, 0.4394], ["C", 0.3333, 0.1667, 0.4394], ["C", 0.5, 0.5, 0.4394], ["C", 0.6667, 0.8333, 0.4394], ["C", 0.5, 1.0, 0.4394], ["C", 0.6667, 0.3333, 0.4394], ["C", 0.8333, 0.6667, 0.4394], ["C", 0.8333, 0.1667, 0.4394], ["Si", 1.0, 0.5, 0.3961], ["Si", 0.1667, 0.8333, 0.3961], ["Si", 0.0, 0.0, 0.3961], ["Si", 0.1667, 0.3333, 0.3961], ["Si", 0.3333, 0.6667, 0.3961], ["Si", 0.3333, 0.1667, 0.3961], ["Si", 0.5, 0.5, 0.3961], ["Si", 0.6667, 0.8333, 0.3961], ["Si", 0.5, 1.0, 0.3961], ["Si", 0.6667, 0.3333, 0.3961], ["Si", 0.8333, 0.6667, 0.3961], ["Si", 0.8333, 0.1667, 0.3961], ["C", 0.1667, 0.6667, 0.3817], ["C", 0.3333, 0.0, 0.3817], ["C", 0.1667, 0.1667, 0.3817], ["C", 0.3333, 0.5, 0.3817], ["C", 0.5, 0.8333, 0.3817], ["C", 0.5, 0.3333, 0.3817], ["C", 0.6667, 0.6667, 0.3817], ["C", 0.8333, 0.0, 0.3817], ["C", 0.6667, 0.1667, 0.3817], ["C", 0.8333, 0.5, 0.3817], ["C", 0.0, 0.8333, 0.3817], ["C", 0.0, 0.3333, 0.3817], ["H", 0.1667, 0.6667, 0.3572], ["H", 0.3333, 0.0, 0.3572], ["H", 0.1667, 0.1667, 0.3572], ["H", 0.3333, 0.5, 0.3572], ["H", 0.5, 0.8333, 0.3572], ["H", 0.5, 0.3333, 0.3572], ["H", 0.6667, 0.6667, 0.3572], ["H", 0.8333, 0.0, 0.3572], ["H", 0.6667, 0.1667, 0.3572], ["H", 0.8333, 0.5, 0.3572], ["H", 0.0, 0.8333, 0.3572], ["H", 0.0, 0.3333, 0.3572], ["Si", 0.0019, 0.499, 0.0008], ["Si", 0.1662, 0.8323, 0.9989], ["Si", 0.9971, 0.0002, 0.0002], ["Si", 0.1678, 0.3369, 0.0002], ["Si", 0.3359, 0.6684, 0.9999], ["Si", 0.3307, 0.1666, 0.0006], ["Si", 0.5025, 0.4981, 0.9982], ["Si", 0.6665, 0.8342, 0.9992], ["Si", 0.5014, 0.0015, 0.0009], ["Si", 0.6697, 0.3324, 0.0023], ["Si", 0.832, 0.6611, 0.9982], ["Si", 0.8334, 0.1665, 0.0011], ["C", 0.1691, 0.6679, 0.0141], ["C", 0.3323, 0.9997, 0.0137], ["C", 0.1657, 0.1683, 0.0144], ["C", 0.3366, 0.5014, 0.0133], ["C", 0.5002, 0.834, 0.0144], ["C", 0.4998, 0.3321, 0.0141], ["C", 0.6677, 0.666, 0.0127], ["C", 0.832, 0.999, 0.0146], ["C", 0.6667, 0.1653, 0.0156], ["C", 0.8354, 0.5003, 0.0151], ["C", 0.9984, 0.8315, 0.0128], ["C", 0.0014, 0.3331, 0.0148], ["Si", 0.1673, 0.6672, 0.0573], ["Si", 0.3329, 0.9996, 0.0573], ["Si", 0.1663, 0.1672, 0.0575], ["Si", 0.3342, 0.5003, 0.0571], ["Si", 0.4999, 0.8334, 0.0575], ["Si", 0.4997, 0.3332, 0.0574], ["Si", 0.667, 0.6664, 0.0567], ["Si", 0.8328, 0.9995, 0.0575], ["Si", 0.6665, 0.1661, 0.0581], ["Si", 0.834, 0.5006, 0.0577], ["Si", 0.9992, 0.8324, 0.0568], ["Si", 0.0003, 0.3332, 0.0577], ["C", 0.1667, 0.5, 0.0718], ["C", 0.3333, 0.8333, 0.0718], ["C", 0.1667, 1.0, 0.0718], ["C", 0.3333, 0.3333, 0.0718], ["C", 0.5, 0.6667, 0.0718], ["C", 0.5, 0.1667, 0.0718], ["C", 0.6667, 0.5, 0.0718], ["C", 0.8333, 0.8333, 0.0718], ["C", 0.6667, 1.0, 0.0718], ["C", 0.8333, 0.3333, 0.0718], ["C", 0.0, 0.6667, 0.0718], ["C", 0.0, 0.1667, 0.0718], ["Si", 0.1667, 0.5, 0.1151], ["Si", 0.3333, 0.8333, 0.1151], ["Si", 0.1667, 1.0, 0.1151], ["Si", 0.3333, 0.3333, 0.1151], ["Si", 0.5, 0.6667, 0.1151], ["Si", 0.5, 0.1667, 0.1151], ["Si", 0.6667, 0.5, 0.1151], ["Si", 0.8333, 0.8333, 0.1151], ["Si", 0.6667, 1.0, 0.1151], ["Si", 0.8333, 0.3333, 0.1151], ["Si", 0.0, 0.6667, 0.1151], ["Si", 0.0, 0.1667, 0.1151], ["C", 0.1667, 0.6667, 0.1295], ["C", 0.3333, 0.0, 0.1295], ["C", 0.1667, 0.1667, 0.1295], ["C", 0.3333, 0.5, 0.1295], ["C", 0.5, 0.8333, 0.1295], ["C", 0.5, 0.3333, 0.1295], ["C", 0.6667, 0.6667, 0.1295], ["C", 0.8333, 0.0, 0.1295], ["C", 0.6667, 0.1667, 0.1295], ["C", 0.8333, 0.5, 0.1295], ["C", 0.0, 0.8333, 0.1295], ["C", 0.0, 0.3333, 0.1295], ["Si", 0.1667, 0.6667, 0.1726], ["Si", 0.3333, 0.0, 0.1726], ["Si", 0.1667, 0.1667, 0.1726], ["Si", 0.3333, 0.5, 0.1726], ["Si", 0.5, 0.8333, 0.1726], ["Si", 0.5, 0.3333, 0.1726], ["Si", 0.6667, 0.6667, 0.1726], ["Si", 0.8333, 0.0, 0.1726], ["Si", 0.6667, 0.1667, 0.1726], ["Si", 0.8333, 0.5, 0.1726], ["Si", 0.0, 0.8333, 0.1726], ["Si", 0.0, 0.3333, 0.1726], ["C", 1.0, 0.5, 0.1869], ["C", 0.1667, 0.8333, 0.1869], ["C", 0.0, 0.0, 0.1869], ["C", 0.1667, 0.3333, 0.1869], ["C", 0.3333, 0.6667, 0.1869], ["C", 0.3333, 0.1667, 0.1869], ["C", 0.5, 0.5, 0.1869], ["C", 0.6667, 0.8333, 0.1869], ["C", 0.5, 1.0, 0.1869], ["C", 0.6667, 0.3333, 0.1869], ["C", 0.8333, 0.6667, 0.1869], ["C", 0.8333, 0.1667, 0.1869], ["Si", 1.0, 0.5, 0.2302], ["Si", 0.1667, 0.8333, 0.2302], ["Si", 0.0, 0.0, 0.2302], ["Si", 0.1667, 0.3333, 0.2302], ["Si", 0.3333, 0.6667, 0.2302], ["Si", 0.3333, 0.1667, 0.2302], ["Si", 0.5, 0.5, 0.2302], ["Si", 0.6667, 0.8333, 0.2302], ["Si", 0.5, 1.0, 0.2302], ["Si", 0.6667, 0.3333, 0.2302], ["Si", 0.8333, 0.6667, 0.2302], ["Si", 0.8333, 0.1667, 0.2302], ["C", 0.1667, 0.6667, 0.2446], ["C", 0.3333, 0.0, 0.2446], ["C", 0.1667, 0.1667, 0.2446], ["C", 0.3333, 0.5, 0.2446], ["C", 0.5, 0.8333, 0.2446], ["C", 0.5, 0.3333, 0.2446], ["C", 0.6667, 0.6667, 0.2446], ["C", 0.8333, 0.0, 0.2446], ["C", 0.6667, 0.1667, 0.2446], ["C", 0.8333, 0.5, 0.2446], ["C", 0.0, 0.8333, 0.2446], ["C", 0.0, 0.3333, 0.2446], ["H", 0.1667, 0.6667, 0.269], ["H", 0.3333, 0.0, 0.269], ["H", 0.1667, 0.1667, 0.269], ["H", 0.3333, 0.5, 0.269], ["H", 0.5, 0.8333, 0.269], ["H", 0.5, 0.3333, 0.269], ["H", 0.6667, 0.6667, 0.269], ["H", 0.8333, 0.0, 0.269], ["H", 0.6667, 0.1667, 0.269], ["H", 0.8333, 0.5, 0.269], ["H", 0.0, 0.8333, 0.269], ["H", 0.0, 0.3333, 0.269], ["O", 0.6645, 0.0338, 0.9092], ["Hf", 0.4549, 0.1163, 0.7566], ["O", 0.1927, 0.0321, 0.9108], ["O", 0.8279, 0.4559, 0.9142], ["O", 0.0366, 0.5522, 0.7357], ["O", 0.0351, 0.8364, 0.8394], ["O", 0.1054, 0.7796, 0.7835], ["Hf", 0.2216, 0.7052, 0.7577], ["O", 0.3796, 0.3605, 0.7086], ["O", 0.5431, 0.2279, 0.9176], ["O", 0.8353, 0.6785, 0.6641], ["O", 0.2121, 0.8128, 0.7197], ["O", 0.9673, 0.8105, 0.7167], ["O", 0.6768, 0.9934, 0.8327], ["Hf", 0.6919, 0.0689, 0.6994], ["O", 0.6253, 0.2014, 0.7849], ["O", 0.3707, 0.6555, 0.7297], ["Hf", 0.522, 0.8485, 0.9314], ["Hf", 0.4694, 0.8457, 0.8135], ["O", 0.8208, 0.158, 0.664], ["O", 0.5104, 0.4865, 0.9607], ["O", 0.1231, 0.5699, 0.9069], ["Hf", 0.0129, 0.9255, 0.8786], ["O", 0.9987, 0.007, 0.6668], ["O", 0.3997, 0.9086, 0.7729], ["Hf", 0.7864, 0.2101, 0.8082], ["O", 0.3642, 0.8736, 0.9126], ["O", 0.8078, 0.5131, 0.7104], ["O", 0.2124, 0.0933, 0.8529], ["O", 0.8299, 0.6364, 0.9601], ["O", 0.1619, 0.8244, 0.6632], ["O", 0.9097, 0.2708, 0.9034], ["O", 0.7888, 0.537, 0.7772], ["O", 0.6262, 0.8436, 0.7837], ["Hf", 0.0091, 0.6525, 0.9344], ["Hf", 0.3223, 0.5096, 0.6931], ["O", 0.6463, 0.6436, 0.7139], ["O", 0.8738, 0.1066, 0.7855], ["O", 0.9532, 0.0624, 0.8431], ["O", 0.6121, 0.5225, 0.8919], ["Hf", 0.8189, 0.0836, 0.8764], ["O", 0.9186, 0.5383, 0.8393], ["O", 0.3675, 0.3927, 0.841], ["O", 0.2959, 0.6511, 0.7947], ["Hf", 0.2274, 0.9691, 0.8212], ["Hf", 0.5977, 0.4373, 0.6969], ["O", 0.2549, 0.3479, 0.9055], ["Hf", 0.7472, 0.2352, 0.9316], ["Hf", 0.0105, 0.6513, 0.6967], ["O", 0.3709, 0.9292, 0.8369], ["Hf", 0.2624, 0.5217, 0.9266], ["O", 0.4671, 0.6825, 0.8378], ["O", 0.5814, 0.3088, 0.7338], ["O", 0.0057, 0.5188, 0.6642], ["O", 0.4956, 0.5097, 0.6632], ["Hf", 0.6057, 0.6716, 0.8681], ["O", 0.3452, 0.671, 0.9615], ["O", 0.7186, 0.9154, 0.72], ["Hf", 0.0159, 0.262, 0.7543], ["O", 0.8073, 0.2514, 0.8525], ["O", 0.8168, 0.2248, 0.7282], ["O", 0.1768, 0.3464, 0.9617], ["O", 0.6795, 0.3326, 0.9653], ["O", 0.0115, 0.5035, 0.9639], ["O", 0.7445, 0.7123, 0.8301], ["O", 0.64, 0.3318, 0.6641], ["O", 0.974, 0.7534, 0.9008], ["O", 0.3119, 0.139, 0.6643], ["O", 0.4976, 0.5475, 0.7746], ["O", 0.4547, 0.6644, 0.9059], ["Hf", 0.3656, 0.0384, 0.9303], ["O", 0.0099, 0.1049, 0.898], ["O", 0.3131, 0.1588, 0.9626], ["O", 0.5013, 0.0043, 0.9627], ["O", 0.9264, 0.8708, 0.7823], ["O", 0.1911, 0.3327, 0.6625], ["Hf", 0.0868, 0.9345, 0.7516], ["O", 0.326, 0.6528, 0.6632], ["Hf", 0.6386, 0.4533, 0.931], ["Hf", 0.5654, 0.713, 0.7474], ["O", 0.5054, 0.0001, 0.6633], ["O", 0.2702, 0.0763, 0.7807], ["O", 0.1782, 0.3415, 0.7831], ["O", 0.999, 0.0148, 0.9632], ["O", 0.6545, 0.838, 0.9624], ["Hf", 0.1408, 0.1615, 0.936], ["O", 0.9271, 0.3665, 0.781], ["O", 0.142, 0.3531, 0.716], ["O", 0.6775, 0.842, 0.6621], ["O", 0.7689, 0.8612, 0.8824], ["Hf", 0.8128, 0.9224, 0.8102], ["O", 0.042, 0.0909, 0.7351], ["O", 0.1057, 0.3955, 0.8526], ["O", 0.5024, 0.0345, 0.719], ["Hf", 0.8127, 0.8286, 0.6919], ["Hf", 0.3463, 0.4939, 0.805], ["Hf", 0.1805, 0.1887, 0.698], ["O", 0.271, 0.0758, 0.7215], ["Hf", 0.3321, 0.9769, 0.689], ["O", 0.829, 0.1732, 0.9642], ["Hf", 0.9668, 0.4434, 0.8726], ["Hf", 0.8014, 0.4042, 0.7487], ["O", 0.163, 0.8275, 0.9609], ["Hf", 0.8951, 0.6653, 0.8107], ["Hf", 0.1882, 0.2693, 0.8624]]}, "definitions": "The barrier for holes is the channel's valence edge less the insulator's, and that for electrons is the insulator's conduction edge less the channel's. By our own rule, the glass's valence edge passes over one filled level for every 20 anions, which in oxides usually puts it 0.2 to 0.7 eV under the highest, and with nitrogen can put it further. Its conduction edge passes over up to as many empty levels that are spread over fewer than ten atoms.", "notes_on_the_results": {"known_limit": "Against 12 measured cases on GaN and SiC, ten of this method's conduction edges were within about 0.8 eV, as often high as low. MgO's was about 3 eV too low, and that of an oxide of Al and Ti 1.5 eV too high. So a change in the barrier for electrons between insulators was no better than predicting none. "}, "run_times": ["r²SCAN and HSE06 on the channel's crystal (8 atoms): 8 s on 16 vCPUs (Intel Xeon).", "melt, quench and vibrations of the glass with PET-MAD, 6 runs (99 atoms): 858 to 1,550 s each on 4 vCPUs (AMD EPYC, Intel Xeon).", "r²SCAN relaxation of the glass in the DFT code, 6 runs (99 atoms): 121 to 575 s each on 16 vCPUs (AMD EPYC, Intel Xeon).", "levels of the glass in the DFT code, once with HSE06 and twice with dielectric-dependent PBE0, 6 runs (99 atoms): 457 to 883 s each on 16 vCPUs (AMD EPYC, Intel Xeon).", "melt and quench of the insulator on the channel with PET-MAD, 10 runs (273 atoms): 792 to 1,488 s each on 16 vCPUs (AMD EPYC, Intel Xeon).", "r²SCAN relaxation of the stack in the DFT code, 10 runs (369 atoms): 219 to 499 s each on 16 vCPUs (AMD EPYC)."]}